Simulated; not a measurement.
{"formula": "Ba3MnTi2O9", "space_group": "P6_3mc", "property": "band gap and magnetic moments under pressure", "method": {"name": "r²SCAN+U (U = 1.7 eV on Mn and 1.4 eV on Ti), from cells of slightly less and more volume with the shape and atoms relaxed, at 0 K", "program": "dft", "known_error": "In our tests of r²SCAN on nine mostly stiff crystals without moments, the gap's dE/d ln V was on average 1.0 eV from the measured one and its dE/dP 7 meV per GPa, though a soft crystal's error per GPa can be many times that, and those tests say nothing of a magnet's slopes."}, "notes": ["The remaining notes are on the crystal's structure and ground state.", "In our tests on oxides, the gap in r²SCAN with a U missed measured ones by 0.5 eV on average, and was about as often too wide as too narrow.", "r²SCAN+U can choose the wrong magnetic order, or give one to a crystal that really has none."], "structure": {"cell": {"a": 5.696, "c": 13.942}, "sites": [["Ba", "2a", 0, 0, 0], ["Ba", "2b", "1/3", "2/3", 0.1533], ["Ba", "2b", "1/3", "2/3", 0.8403], ["Mn", "2b", "1/3", "2/3", 0.5918], ["Ti", "2a", 0, 0, 0.2439], ["Ti", "2b", "1/3", "2/3", 0.4009], ["O", "6c", 0.1661, 0.8339, 0.3345], ["O", "6c", 0.1662, 0.8338, 0.6725], ["O", "6c", 0.48, 0.52, 0.5068]], "relaxed_in": "r²SCAN+U (U = 1.7 eV on Mn and 1.4 eV on Ti)", "starting_structure": "a calculated one from the Open Quantum Materials Database"}, "values": {"gap_slope_with_pressure_meV_per_GPa": 27.5, "gap_slope_with_log_volume_eV": -3.65, "least_direct_gap_slope_with_log_volume_eV": -3.14, "log_moment_slope_with_log_volume": 0.46, "hydrostatic_bulk_modulus_GPa": 133}, "ground_state": {"method": "r²SCAN+U", "program": "dft", "energy_above_hull_meV_per_atom": 2, "band_gap_eV": 2.54, "magnetic_order": "antiferromagnetic"}, "notes_on_the_results": {"notes": ["With 2% less and more volume (steps of 0.02 in ln V), and the shape and atoms relaxed, in the same magnetic order, the pressure changes by +2.83 and −2.47 GPa, which is a bulk modulus of 133 GPa. Each 1% of volume changes a by 0.32% and c by 0.35%.", "The r²SCAN+U gap changes by +78 meV when squeezed and by −68 meV when stretched, so dE/d ln V is −3.65 eV and dE/dP is 27.5 meV per GPa.", "The least direct gap changes by +65 meV when squeezed and by −60 meV when stretched, so its dE/d ln V is −3.14 eV and its dE/dP is 23.7 meV per GPa.", "The integral of the spin density's size, which is 0.24 μB per atom, changes by −0.94% when squeezed and by +0.92% when stretched, so d ln m/d ln V is 0.46."]}, "run_times": {"this_property": ["r²SCAN+U relaxation in a fixed cell, 6 runs (60 atoms, 48 k-points, spin-polarised): from 2.9 min (4 steps) to 5.2 min (7 steps) on 16 vCPUs (AMD EPYC), summing to 25 min.", "r²SCAN+U single point with band energies, 3 runs (60 atoms, 48 k-points, spin-polarised): from 1.9 min (bands at 39 k-points) to 3.4 min (bands at 71 k-points) on 16 vCPUs (AMD EPYC), summing to 8.2 min.", "Together these used 8.7 vCPU-hours."]}}